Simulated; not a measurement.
{"formula": "Na3Sr2NpS6", "space_group": "C2/m", "property": "band gap", "method": {"name": "HSE06, without phonons or spin–orbit coupling", "program": "dft", "known_error": "We have no test on such magnets, and in our tests on four magnetic dioxides of actinides HSE06 missed the measured gap by 0.3 eV on average."}, "notes": ["Whether the gap is direct is judged in the zone of the magnetic cell, which is twice as large as the crystal's primitive cell and folds its bands.", "Spin–orbit coupling, which is left out, splits a partly filled f shell, and may change this gap markedly.", "The remaining notes are on the crystal's structure and ground state.", "A partly filled 5f shell has several states in r²SCAN, and a calculation can end in one that is up to 0.1 eV per atom above the lowest, with another gap and another ranking of the magnetic orders.", "The ground state's moments on neptunium are the spins alone, without the orbital moments that spin–orbit coupling brings. The real moments on neptunium, and their order, may be quite different, or they may vanish.", "r²SCAN puts the filled 5f levels of neptunium too high and the empty ones too low, so the real gap may be much wider than r²SCAN's.", "r²SCAN+rVV10 can choose the wrong magnetic order, or give one to a crystal that really has none."], "structure": {"cell": {"a": 7.156, "b": 12.411, "c": 6.963, "beta": 110.26}, "sites": [["Na", "2a", 0, 0, 0], ["Na", "4g", 0, 0.331, 0], ["Sr", "4h", 0, 0.1677, 0.5], ["Np", "2d", 0, 0.5, 0.5], ["S", "4i", 0.2801, 0, 0.73], ["S", "8j", 0.2311, 0.3492, 0.7395]], "relaxed_in": "r²SCAN+rVV10", "starting_structure": "a calculated one from the Alexandria database"}, "values": {"band_gap_eV": 1.82, "gap_type": "direct", "least_direct_gap_eV": 1.82, "band_gap_with_spin_orbit_eV": null}, "ground_state": {"method": "r²SCAN+rVV10", "program": "dft", "energy_above_hull_meV_per_atom": 38, "band_gap_eV": 0.83, "band_gap_with_spin_orbit_eV": 0.84, "magnetic_order": "antiferromagnetic"}, "notes_on_the_results": {"notes": ["HSE06 with spin–orbit coupling isn't set up here for magnets. The change that the coupling makes in r²SCAN+rVV10 would leave a gap of 1.83 eV, but what it does to this partly filled shell there needn't hold in HSE06."]}, "run_times": {"this_property": ["HSE06 single point with band energies (24 atoms, 12 k-points, bands at 4 k-points, spin-polarised): 15 min on 16 vCPUs (Intel Xeon).", "HSE06 single point with band energies (24 atoms, 12 k-points, bands at 4 k-points, spin-polarised): 17 min on 32 vCPUs (Intel Xeon).", "PBEsol+U single point, 2 runs (24 atoms, 9 k-points, spin-polarised): 24 to 69 s each on 4 vCPUs (Intel Xeon).", "PBEsol+U search for the lowest filling of the orbitals (24 atoms, 9 k-points, spin-polarised, light settings): 9.3 min on 4 vCPUs (Intel Xeon).", "Together these used 14 vCPU-hours."]}}